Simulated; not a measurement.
{"formula": "Pd2CuGe", "space_group": "Cmcm", "property": "electric field gradients and quadrupole couplings", "method": {"name": "r²SCAN", "program": "our DFT code", "known_error": "In our tests on 74 crystals, 83 quadrupole couplings of various elements lay typically 10% from the measured ones, and within 25% four times in five, though small ones can be far off."}, "notes": ["The gradients are for atoms at rest. Vzz is the tensor's principal value of largest size. A coupling is the size of eQVzz/h, for the isotope's tabulated quadrupole moment Q (Stone, IAEA, INDC(NDS)-0833, 2021).", "The gradient at Pd is what is left of large parts that cancel. In our repeats of gradients over 0.3 × 10²¹ V/m² that passed our other checks, our DFT code's and VASP's sizes differed by over a quarter at 3 of 36 sites of Pd and 12 of 55 of Pt."], "caution": "Some of these results are doubtful; see the notes after them.", "values": {"sites": {"Pd": {"Vzz_1e21_V_per_m2": -3.78, "asymmetry": 0.59, "isotope": "105Pd", "quadrupole_coupling_size_MHz": 60.3, "highest_NQR_line_MHz": 17.1}, "Cu": {"Vzz_1e21_V_per_m2": -2.4, "asymmetry": 0.44, "Vzz_axis": "along a", "isotope": "63Cu", "quadrupole_coupling_size_MHz": 12.8, "highest_NQR_line_MHz": 6.58}, "Ge": {"Vzz_1e21_V_per_m2": 8.95, "asymmetry": 0.03, "isotope": "73Ge", "quadrupole_coupling_size_MHz": 42.4, "highest_NQR_line_MHz": 7.07}}}, "structure": {"cell": {"a": 7.085, "b": 8.04, "c": 3.952}, "sites": [["Pd", "8g", 0.2119, 0.1225, 0.25], ["Cu", "4c", 0, 0.4043, 0.25], ["Ge", "4c", 0, 0.8111, 0.25]], "relaxed_in": "r²SCAN", "starting_structure": "a calculated one from the Alexandria database"}, "ground_state": {"method": "r²SCAN", "program": "our DFT code", "energy_above_hull_meV_per_atom": 75, "magnetic_order": "none"}, "notes_on_the_results": {"notes": ["By Löwdin's projections, Cu's d orbitals hold 9.78 electrons, and dxy + dx²−y² − (dxz + dyz)/2 − dz² is −0.03, with z along the axis of Vzz. These counts move charge from anions to cations, so they compare only between sites with like neighbours, and to about 0.03 electron. A positive imbalance makes Vzz more positive, but uneven p orbitals, which aren't counted, often outweigh it.", "At Pd and Ge, a coarser mesh of k-points may change the gradient by up to a quarter, or by 0.04 × 10²¹ V/m² where it is small."]}, "run_times": {"this_property": ["Our DFT code, r²SCAN single point with electric field gradients, 2 runs (8 atoms): 14 s (1,600 k-points) and 23 s (3,840 k-points) on 16 vCPUs (AMD EPYC).", "Our DFT code, r²SCAN single point (8 atoms, 792 k-points): 36 s on 4 vCPUs (AMD EPYC).", "Together these used 12 vCPU-minutes."]}}